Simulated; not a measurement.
{"formula": "C3H10CaCl2N2O4", "space_group": "P-1", "property": "orbital make-up of the electronic states", "method": {"name": "r²SCAN+rVV10, with Löwdin's projections of the states", "program": "our DFT code", "known_error": "In our tests on 61 crystals, our DFT code and VASP agreed within 0.05 eV on a centre and 1 point on a share nine times in ten, but another choice of orbitals often changes a share by 10 to 60% of itself, and typically moves a centre by 0.1 eV, or by 0.3 for an early metal's d and 0.7 for a metal's p."}, "notes": ["Our DFT code projects the states on free atoms' orbitals, made orthogonal by Löwdin's method, and our own script averages over energy, so counts and shares are approximate.", "A shell's centre is the mean energy of the middle 80% of its filled states, over all its element's atoms, and its marks are the means around their 10% and 90% points. Its count includes its share of the bonds, so a formally empty shell has one too.", "What a shell has below the lowest energy that is counted, as in the 2s bands of N, O and F, is left out, so its count can be short.", "Energies are from the valence-band top, and states are counted down to −12 eV. A shell may have gaps between its marks, so its centre is a mean and needn't be a level. Weight in a distant band can pull a mark far out, and the centre too.", "The shares of the highest filled and the lowest empty state are means over any states that are degenerate with them. Those within 0.3 eV can differ, since a flatter band nearby can outweigh that state.", "The rest of the states lies in shells that aren't named, such as most elements' outer s, or in no orbital, as between the atoms. Most metals' empty p shells aren't projected on, so their neighbours' counts and shares take in part of that weight.", "The empty d shell of Ca is projected on for the shares, and not for the counts.", "The d shell of Ca is wide enough to take in part of the neighbours' states, so its weight in the filled states can be too high.", "The remaining notes are on the crystal's structure and ground state.", "The gap in r²SCAN+rVV10 is typically 20 to 30% too narrow, by our tests."], "structure": {"cell": {"a": 5.812, "b": 7.642, "c": 11.436, "alpha": 72.19, "beta": 80.92, "gamma": 87.77}, "sites": [["Ca", "1a", 0, 0, 0], ["Ca", "1h", 0.5, 0.5, 0.5], ["C", "2i", 0.0362, 0.7211, 0.704], ["C", "2i", 0.1356, 0.1944, 0.2161], ["C", "2i", 0.2123, 0.5848, 0.7602], ["O", "2i", 0.0971, 0.1792, 0.115], ["O", "2i", 0.1913, 0.6359, 0.3966], ["O", "2i", 0.3149, 0.1011, 0.8382], ["O", "2i", 0.3329, 0.5063, 0.6913], ["N", "2i", 0.2397, 0.5529, 0.8773], ["N", "2i", 0.3278, 0.1315, 0.2626], ["H", "2i", 0.0553, 0.3424, 0.3492], ["H", "2i", 0.0469, 0.696, 0.4189], ["H", "2i", 0.1372, 0.8361, 0.6348], ["H", "2i", 0.1489, 0.6245, 0.9302], ["H", "2i", 0.2102, 0.6626, 0.3064], ["H", "2i", 0.2907, 0.1531, 0.7517], ["H", "2i", 0.3483, 0.1348, 0.3484], ["H", "2i", 0.369, 0.4677, 0.9095], ["H", "2i", 0.4476, 0.0646, 0.2172], ["H", "2i", 0.4373, 0.1766, 0.8496], ["Cl", "2i", 0.2681, 0.7126, 0.1096], ["Cl", "2i", 0.2835, 0.1664, 0.5562]], "relaxed_in": "r²SCAN+rVV10", "starting_structure": "a measured one from the Crystallography Open Database"}, "values": {"filled_shells": {"C 2p": {"electrons_per_atom": 2.2, "centre_eV": -4.95, "lower_mark_eV": -8.1, "upper_mark_eV": -2.0}, "O 2p": {"electrons_per_atom": 4.9, "centre_eV": -3.11, "lower_mark_eV": -7.0, "upper_mark_eV": -0.3}, "N 2p": {"electrons_per_atom": 4.1, "centre_eV": -4.8, "lower_mark_eV": -9.0, "upper_mark_eV": -0.4}, "H 1s": {"electrons_per_atom": 0.5, "centre_eV": -6.05, "lower_mark_eV": -8.4, "upper_mark_eV": -2.8}, "Cl 3p": {"electrons_per_atom": 5.7, "centre_eV": -0.63, "lower_mark_eV": -1.3, "upper_mark_eV": -0.2}}, "shares_within_0.3_eV_of_the_valence_band_top_percent": {"Cl 3p": 39, "O 2p": 38, "N 2p": 15, "C 2p": 4, "Ca 3d": 1, "H 1s": 1, "the rest": 2}, "shares_within_0.3_eV_of_the_conduction_band_bottom_percent": {"C 2p": 48, "N 2p": 16, "O 2p": 14, "H 1s": 7, "Ca 3d": 6, "the rest": 8}, "shares_of_the_highest_filled_state_percent": {"O 2p": 60, "Cl 3p": 23, "C 2p": 8, "N 2p": 6, "H 1s": 1, "the rest": 3}, "shares_of_the_lowest_empty_state_percent": {"C 2p": 50, "N 2p": 17, "O 2p": 14, "Ca 3d": 9, "H 1s": 4, "Cl 3p": 1, "the rest": 6}}, "ground_state": {"method": "r²SCAN+rVV10", "program": "our DFT code", "energy_above_hull_meV_per_atom": 90, "magnetic_order": "none"}, "notes_on_the_results": {"notes": ["The remaining notes are on the crystal's structure and ground state.", "Its volume ends 6% smaller than in the measured structure from which it began. The calculation leaves out thermal and zero-point expansion."]}, "run_times": {"this_property": ["Our DFT code, r²SCAN+rVV10 single point with density of states, 2 runs (44 atoms, 60 k-points, 480-point k-mesh for the density of states): 76 s to 1.9 min each on 16 vCPUs (AMD EPYC).", "Of these, the runs added for the analysis of the shells (methods run: r²SCAN+rVV10) used 20 vCPU-minutes.", "Of these, the runs added for the analysis of the band edges (methods run: r²SCAN+rVV10) used 30 vCPU-minutes.", "A calculation may also rest on runs that weren't added for it."]}}